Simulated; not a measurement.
{"formula": "Sr2Rh3PtBi4", "space_group": "P-4m2", "property": "relaxed structure and formation energy", "method": {"name": "r²SCAN+rVV10", "program": "dft"}, "notes": ["A learned potential took the relaxation's first steps, and DFT finished it. No distortion of lower symmetry was looked for, except any that an order of spins or orbitals brings, so the crystal may be unstable against one.", "The values with spin–orbit coupling rest on a further run, with no atom moved. All the others leave it out. In our tests on four compounds of Pb, formation energies lay 0.12 eV per atom below measured enthalpies on average without the coupling, and 0.03 below with it.", "The hull is built from a list of measured and predicted phases of these elements, in the same method. Most of those were relaxed by a learned potential and then loosely by DFT, which in a few left the potential's cell as it was.", "In our tests the cohesive energies of 22 transition metals missed by 0.4 eV per atom on average, and a compound carries its elements' errors in proportion.", "Without spin–orbit coupling, which lowers free atoms of Tl, Pb, Bi and Po, the cohesive energy is too high.", "The states at the Fermi level are averaged over about 0.1 eV.", "A label such as Rh1 counts that element's sites, in the structure's order.", "The formation energy is relative to fcc Sr (ferromagnetic in r²SCAN+rVV10, unlike the real metal; the moments lower that metal by about 8 meV per Sr atom), fcc Rh, fcc Pt and rhombohedral Bi.", "Our list of phases has no other structure of this formula, so none was compared."], "structure": {"cell": {"a": 4.804, "c": 10.464}, "sites": [["Sr", "2g", 0, 0.5, 0.2438], ["Rh", "1a", 0, 0, 0], ["Rh", "2g", 0, 0.5, 0.6211], ["Pt", "1b", 0.5, 0.5, 0], ["Bi", "1c", 0.5, 0.5, 0.5], ["Bi", "1d", 0, 0, 0.5], ["Bi", "2g", 0, 0.5, 0.8743]], "relaxed_in": "r²SCAN+rVV10", "before_relaxation": {"source": "a calculated one from the Alexandria database", "space_group": "P-4m2", "cell": {"a": 4.844, "c": 10.716}, "sites": [["Sr", "2g", 0, 0.5, 0.2415], ["Rh", "1a", 0, 0, 0], ["Rh", "2g", 0, 0.5, 0.6241], ["Pt", "1b", 0.5, 0.5, 0], ["Bi", "1c", 0.5, 0.5, 0.5], ["Bi", "1d", 0, 0, 0.5], ["Bi", "2g", 0, 0.5, 0.875]]}}, "values": {"formation_energy_eV_per_atom": -0.49, "energy_above_hull_meV_per_atom": 60, "cohesive_energy_eV_per_atom": 4.26, "band_gap_eV": 0.0, "states_at_fermi_level_per_eV_per_atom": 0.57, "unenhanced_sommerfeld_coefficient_mJ_per_K2_per_mol_of_atoms": 1.35, "density_g_per_cm3": 10.42, "volume_Å3_per_atom": 24.15, "magnetic_order": "none", "formation_energy_with_spin_orbit_eV_per_atom": -0.428, "band_gap_with_spin_orbit_eV": 0.0, "states_at_fermi_level_with_spin_orbit_per_eV_per_atom": 0.61, "dimensions_of_bonding": 3, "is_polar": false, "nearest_neighbours_Å": {"Rh–Bi": 2.65, "Pt–Bi": 2.74, "Sr–Rh": 3.5}, "neighbours": {"Sr": "6 Rh (2 at 3.50 and 4 at 3.68 Å), 2 Pt at 3.50 Å and 8 Bi (4 at 3.60 and 4 at 3.61 Å) [1 more Bi at 3.87 Å]", "Rh1": "4 Bi at 2.74 Å, 4 Pt at 3.40 Å and 4 Sr at 3.50 Å", "Rh2": "5 Bi (1 at 2.65 and 4 at 2.72 Å) and 4 Sr at 3.68 Å", "Pt": "4 Bi at 2.74 Å, 4 Rh at 3.40 Å and 4 Sr at 3.50 Å", "Bi1 and Bi2": "4 Rh at 2.72 Å, 4 Bi at 3.40 Å and 4 Sr at 3.60 Å", "Bi3": "3 Rh (1 at 2.65 and 2 at 2.74 Å), 2 Pt at 2.74 Å and 4 Sr at 3.61 Å [1 more Sr at 3.87 Å]"}, "lowest_mixture_of_other_formulas": [{"formula": "RhBi", "space_group": "P6_3/mmc", "share_of_atoms": 0.575, "formation_energy_eV_per_atom": -0.202, "structure_is_from": "the Materials Project"}, {"formula": "Sr4Bi3", "space_group": "Pbam", "share_of_atoms": 0.263, "formation_energy_eV_per_atom": -1.121, "structure_is_by_analogy": true}, {"formula": "SrPt2", "space_group": "Fd-3m", "share_of_atoms": 0.15, "formation_energy_eV_per_atom": -0.928, "structure_is_from": "the Materials Project"}, {"formula": "Rh", "share_of_atoms": 0.013}], "energy_above_that_mixture_meV_per_atom": 60}, "notes_on_the_results": {"notes": ["The Sr₄Bi₃ in the mixture lies 22 meV per atom below a measured form, which is in space group I-43d (COD 4344124).", "No lower state came from starting with parallel or opposed spins."], "on_the_method": {"known_error": "On compounds with a large volume per atom in our tests, it missed measured formation enthalpies by 0.06 eV per atom and volumes by 1.7% on average. Its competing phases and elements may have used any of our builds. Put on one zero, their energies agreed within 0.13 meV per atom in nine of ten, but about one magnetic run in fifty ended in another state."}}, "run_times": {"relaxation_and_ground_state": ["The learned potential PET-MAD, first guess at the structure, which DFT may not use (10 atoms): 11 s on 4 vCPUs (AMD EPYC).", "r²SCAN+rVV10 single point, 8 runs (10 atoms): from 13 s (128 k-points, light settings) to 31 s (128 k-points, spin-polarised, light settings) on 4 vCPUs (AMD EPYC), summing to 3.0 min.", "r²SCAN+rVV10 single point, 3 runs (20 atoms, 64 k-points, spin-polarised, light settings): 15 to 31 s each on 16 vCPUs (AMD EPYC), summing to 65 s.", "r²SCAN+rVV10 relaxation (10 atoms, 192 k-points, 6 steps): 17 s on 16 vCPUs (AMD EPYC).", "r²SCAN+rVV10 single point with band energies (10 atoms, 192 k-points, bands at 121 k-points): 18 s on 16 vCPUs (AMD EPYC).", "r²SCAN+rVV10 single point with density of states (10 atoms, 72 k-points, 576-point k-mesh for the density of states): 13 s on 16 vCPUs (AMD EPYC).", "r²SCAN+rVV10+SOC single point with density of states (10 atoms, 72 k-points, 576-point k-mesh for the density of states): 38 s on 16 vCPUs (AMD EPYC).", "Together these used 53 vCPU-minutes."]}}